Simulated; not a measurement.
{"formula": "Sr4Mo3O10", "space_group": "Immm", "property": "band gap", "method": {"name": "HSE06, without phonons or spin–orbit coupling", "program": "dft", "known_error": "In our tests HSE06 left no gap in two magnets that are measured to have one of about 1 eV or more."}, "notes": ["The calculation keeps the crystal's symmetry, so it could miss a gap that needs orbitals or charges to order, or atoms to pair.", "Spin–orbit coupling, which is left out, can open a gap in a partly filled 4d or 5d shell.", "An atomic sphere holds only a third to three quarters of a 4d or 5d ion's spin.", "The remaining notes are on the crystal's structure and ground state.", "r²SCAN+U can choose the wrong magnetic order, or give one to a crystal that really has none.", "With a U, an order of the d orbitals can distort a crystal far more than it really does."], "caution": "Some of these results are doubtful; see the notes after them.", "values": {"band_gap_eV": 0.0, "sizes_of_the_largest_moments_within_atomic_spheres_μB": {"Mo": 0.99}}, "structure": {"cell": {"a": 3.901, "b": 4.053, "c": 28.985}, "sites": [["Sr", "4i", 0, 0, 0.2955], ["Sr", "4i", 0, 0, 0.4299], ["Mo", "2a", 0, 0, 0], ["Mo", "4i", 0, 0, 0.1411], ["O", "2b", 0, 0.5, 0.5], ["O", "2d", 0.5, 0, 0.5], ["O", "4i", 0, 0, 0.0701], ["O", "4i", 0, 0, 0.2121], ["O", "4j", 0.5, 0, 0.1403], ["O", "4j", 0.5, 0, 0.3598]], "relaxed_in": "r²SCAN+U (U = 2.7 eV on Mo)", "starting_structure": "a calculated one from the Alexandria database"}, "ground_state": {"method": "r²SCAN+U", "program": "dft", "energy_above_hull_meV_per_atom": 26, "band_gap_eV": 0.0, "magnetic_order": "antiferromagnetic", "kind_of_order_is_decided_in_this_method": false}, "notes_on_the_results": {"notes": ["HSE06's run for the gap ends with other moments than the ground state's: the net moment per formula unit goes from 0.00 to 0.41 μB.", "The remaining notes are on the crystal's structure and ground state.", "The crystal's relaxation began in space group I4/mmm with 17 atoms in the primitive cell, and didn't keep that symmetry.", "The crystal lies 26 meV per atom above another structure of this formula, one built by analogy with a form of Sr₄Zr₃O₁₀, in space group Pbca.", "The magnetic order is in doubt, since the runs that ranked the orders may have filled the orbitals differently.", "The crystal comes out as a metal with its U, which suits insulators: a U favours moments, and an order of charges or orbitals that would open a gap can be missed."]}, "run_times": {"this_property": ["HSE06 single point with band energies (34 atoms, 49 k-points, bands at 10 k-points, spin-polarised): 46 min on 32 vCPUs (Intel Xeon).", "PBEsol+U single point, 6 runs (34 atoms, 10 k-points, spin-polarised): 9 to 24 s each on 4 vCPUs, summing to 1.8 min.", "PBEsol+U search for the lowest filling of the orbitals (34 atoms, 10 k-points, spin-polarised, light settings): 14 min on 4 vCPUs (AMD EPYC 7571).", "HSE06 single point with band energies, with its SCF unconverged, 2 runs (34 atoms, 49 k-points, bands at 10 k-points, spin-polarised): 6.6 to 7.8 min each on 32 vCPUs (Intel Xeon).", "Together these used 33 vCPU-hours."]}}